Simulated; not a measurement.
{"formula": "La8RuIrPd2", "space_group": "P2/m", "property": "electric field gradients and quadrupole couplings", "method": {"name": "r²SCAN", "program": "our DFT code", "known_error": "These runs use's own PAW data, which differ from the ground state's."}, "notes": ["The gradients are for atoms at rest. Vzz is the tensor's principal value of largest size. A coupling is the size of eQVzz/h, for the isotope's tabulated quadrupole moment Q (Stone, IAEA, INDC(NDS)-0833, 2021). A site's number counts its element's sites in the structure's order.", "Spin–orbit coupling is left out, which can move the gradients at and beside Ir. In our tests it moved some heavy elements' by next to nothing, and Bi's in Bi₂Se₃ by over half."], "caution": "Some of these results are doubtful; see the notes after them.", "structure": {"cell": {"a": 6.255, "b": 8.85, "c": 7.065, "beta": 95.27}, "sites": [["La", "2m", 0.3938, 0, 0.2404], ["La", "2n", 0.3951, 0.5, 0.2419], ["La", "4o", 0.1126, 0.2461, 0.7715], ["Ru", "1a", 0, 0, 0], ["Ir", "1b", 0, 0.5, 0], ["Pd", "2l", 0.5, 0.2504, 0.5]], "relaxed_in": "r²SCAN", "starting_structure": "a calculated one from the Alexandria database"}, "values": {"sites": {"La1": {"Vzz_1e21_V_per_m2": -6.78, "asymmetry": 0.91, "isotope": "139La", "quadrupole_coupling_size_MHz": 33.8, "highest_NQR_line_MHz": 6.59}, "La2": {"Vzz_1e21_V_per_m2": 7.14, "asymmetry": 0.64, "isotope": "139La", "quadrupole_coupling_size_MHz": 35.5, "highest_NQR_line_MHz": 7.28}, "La3": {"Vzz_1e21_V_per_m2": 6.9, "asymmetry": 0.49, "isotope": "139La", "quadrupole_coupling_size_MHz": 34.4, "highest_NQR_line_MHz": 7.18}, "Ru": {"Vzz_1e21_V_per_m2": -9.09, "asymmetry": 0.76, "isotope": "101Ru", "quadrupole_coupling_size_MHz": 101, "highest_NQR_line_MHz": 27.8}, "Ir": {"Vzz_1e21_V_per_m2": -21.5, "asymmetry": 0.84, "Vzz_axis": "at 68° to its shortest bond (to La)", "isotope": "191Ir", "quadrupole_coupling_size_MHz": 424, "highest_NQR_line_MHz": 236}, "Pd": {"Vzz_1e21_V_per_m2": -16.6, "asymmetry": 0.5, "isotope": "105Pd", "quadrupole_coupling_size_MHz": 265, "highest_NQR_line_MHz": 76.1}}}, "ground_state": {"method": "r²SCAN", "program": "our DFT code", "energy_above_hull_meV_per_atom": 65, "magnetic_order": "none"}, "notes_on_the_results": {"notes": ["By Löwdin's projections in our DFT code, Ir's d orbitals hold 8.05 electrons, and dxy + dx²−y² − (dxz + dyz)/2 − dz² is −0.03, with z along the axis of Vzz. These counts move charge from anions to cations, so they compare only between sites with like neighbours, and to about 0.03 electron. A positive imbalance makes Vzz more positive, but uneven p orbitals, which aren't counted, often outweigh it.", "The gradient at Pd is what is left of large parts that cancel. In our repeats of gradients over 0.3 × 10²¹ V/m² that passed our other checks, our DFT code's and VASP's sizes differed by over a quarter at 3 of 36 sites of Pd.", "The gradient at Ir is less sure than the known error says.", "At La1, La2, La3, Ru and Pd, a coarser mesh of k-points may change the gradient by up to a quarter, or by 0.04 × 10²¹ V/m² where it is small.", "Where the asymmetry is near 1, Vzz's sign and axis say little."]}, "run_times": {"this_property": ["Our DFT code, r²SCAN single point with electric field gradients (12 atoms, 450 k-points): 2.8 min on 4 vCPUs (Intel Xeon).", "Our DFT code, r²SCAN single point with electric field gradients on a coarser k-mesh as a check (12 atoms, 224 k-points): 2.7 min on 4 vCPUs (Intel Xeon).", "Our DFT code, r²SCAN single point (12 atoms, 224 k-points): 53 s on 16 vCPUs (Intel Xeon).", "Together these used 36 vCPU-minutes."]}}